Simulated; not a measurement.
{"formula": "Sm3TaO7", "space_group": "Cmcm", "property": "large polarons", "method": {"name": "r²SCAN, by Fröhlich's model and Feynman's solution of it, from the band masses, the Born charges and the vibrations at Γ", "program": "our DFT code", "known_error": "In our tests on six simple semiconductors and halides, the electrons' coupling lay within 20% of the value that follows from measurements in five (listed by Devreese, arXiv:cond-mat/0004497) and was half of it in CuCl (whose measured phonon we took from memory), and holes, edges of d or f bands and compounds of Pb, Bi or Po weren't tested; none of those tests used our PAW files with 4f in the core."}, "notes": ["The values leave out spin–orbit coupling.", "The remaining notes are on the crystal's structure and ground state.", "A measured crystal that otherwise matches it is reported with a distortion to a lower symmetry, which the calculated one lacks.", "Sm is calculated as trivalent, with its 4f electrons held in the core, so their moment and levels are left out. Its PAW file is pslibrary's, regenerated with an added f projector that was set by agreement with VASP.", "Sm's empty 4f level may really lie below the conduction band, and narrow the gap.", "The gap in r²SCAN is usually too narrow, unless a real 4f level lies inside it.", "With spin–orbit coupling a gap in r²SCAN is usually too narrow, so it needn't be nearer the real one than the gap without.", "The ground state's values with spin–orbit coupling are our DFT code's without it, plus the changes that VASP finds in r²SCAN, since our DFT code can't add it with our PAW files that hold 4f electrons in the core."], "caution": "Some of these results are doubtful; see the notes after them.", "values": {"electron_frohlich_coupling": null, "electron_polaron_binding_meV": null, "electron_polaron_mass_m_e": null, "hole_frohlich_coupling": null, "hole_polaron_binding_meV": null, "hole_polaron_mass_m_e": null, "mean_longitudinal_polar_phonon_meV": null}, "structure": {"cell": {"a": 7.55, "b": 10.714, "c": 7.607}, "sites": [["Sm", "4a", 0, 0, 0], ["Sm", "8g", 0.2325, 0.2681, 0.25], ["Ta", "4b", 0, 0.5, 0], ["O", "4c", 0, 0.1355, 0.25], ["O", "4c", 0, 0.4393, 0.25], ["O", "4c", 0, 0.8705, 0.25], ["O", "16h", 0.1932, 0.3771, 0.5305]], "relaxed_in": "r²SCAN", "starting_structure": "a calculated one from the Materials Project"}, "ground_state": {"method": "r²SCAN", "program": "our DFT code", "energy_above_hull_meV_per_atom": 0, "magnetic_order_without_4f_moments": "none"}, "notes_on_the_results": {"notes": ["A vibration at Γ is imaginary, at 56i cm⁻¹, so the crystal would distort. That vibration's kinetic energy is 90% Sm and 10% O. The model can't be solved with that vibration. ε∞, which doesn't depend on the vibrations, is 4.37.", "The remaining notes are on the crystal's structure and ground state.", "The ground state's band edges weren't searched for again with spin–orbit coupling, so its gap with that may be too wide."]}, "run_times": {"this_property": ["Our DFT code, r²SCAN DFPT Γ-point phonons, permittivity and Born charges with their ground state (22 atoms, 36 k-points, 144-point k-mesh for the field's response in a reduced basis): 5.5 min on 16 vCPUs (AMD EPYC).", "Our DFT code, r²SCAN single point with band energies, 2 runs (22 atoms, 36 k-points): 10 s (bands at 56 k-points) and 14 s (bands at 91 k-points) on 16 vCPUs (AMD EPYC).", "Our DFT code, r²SCAN single point with band energies, 2 runs (22 atoms, 36 k-points, bands at 4 k-points): 9 to 10 s each on 4 vCPUs (AMD EPYC).", "Together these used 96 vCPU-minutes."]}}